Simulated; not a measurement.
{"formula": "Pd2CuAu4", "space_group": "C2/m", "property": "Mössbauer parameters", "of": {"nucleus": "197Au"}, "method": {"name": "r²SCAN", "program": "dft", "known_error": "Those of linear gold(I) were 11 to 38% too small, and those of square-planar gold(III) up to 1.9 mm/s off, most of all where the measured one is near zero."}, "notes": ["Spin–orbit coupling is left out, which can move the gradients at and beside Au. In our tests it moved some heavy elements' by next to nothing, and Bi's in Bi₂Se₃ by over half.", "Where the asymmetry is near 1, the signs and Vzz's axis say little."], "values": {"sites": {"Au1": {"isomer_shift_mm_per_s": null, "quadrupole_splitting_mm_per_s": 0.39, "Vzz_1e21_V_per_m2": 3.67, "asymmetry": 0.22, "Vzz_axis": "along its bonds to Au and Cu"}, "Au2": {"isomer_shift_mm_per_s": null, "quadrupole_splitting_mm_per_s": 0.21, "Vzz_1e21_V_per_m2": 1.81, "asymmetry": 0.85, "Vzz_axis": "at 50° to its shortest bond (to Pd)"}}}, "structure": {"cell": {"a": 8.838, "b": 4.012, "c": 6.373, "beta": 99.15}, "sites": [["Pd", "4i", 0.4293, 0, 0.2812], ["Cu", "2a", 0, 0, 0], ["Au", "4i", 0.14, 0, 0.4218], ["Au", "4i", 0.2883, 0, 0.863]], "relaxed_in": "r²SCAN", "starting_structure": "a calculated one from the Alexandria database"}, "ground_state": {"method": "r²SCAN", "program": "dft", "energy_above_hull_meV_per_atom": 12, "magnetic_order": "none"}, "notes_on_the_results": {"notes": ["The parameters are for atoms at rest. Velocities are for the γ ray of 77.3 keV. The splitting has the sign of eQVzz, for the ground level's tabulated quadrupole moment Q of +547 mb (Stone, IAEA, INDC(NDS)-0833, 2021). A site's number counts its element's sites in the structure's order.", "At Au1 the isomer shift comes out as +0.21 mm/s.", "At Au2 the isomer shift comes out as +0.52 mm/s.", "By Löwdin's projections in the DFT code, Au1's d orbitals hold 9.75 electrons, and dxy + dx²−y² − (dxz + dyz)/2 − dz² is 0.00, with z along the axis of Vzz; Au2's d orbitals hold 9.76 electrons, and dxy + dx²−y² − (dxz + dyz)/2 − dz² is −0.01, with z along the axis of Vzz. These counts move charge from anions to cations, so they compare only between sites with like neighbours, and to about 0.03 electron. A positive imbalance makes Vzz more positive, but uneven p orbitals, which aren't counted, often outweigh it.", "The isomer shift is against a source in Pt, from the density at the nucleus by a straight line that is fitted to the measured shifts of 12 sites. It misses those by nearly a fifth of their range, so the shift isn't given as a value."]}, "run_times": {"this_property": ["r²SCAN single point with electric field gradients (7 atoms, 3,520 k-points): 41 s on 16 vCPUs (Intel Xeon).", "r²SCAN single point with electric field gradients on a coarser k-mesh as a check (7 atoms, 1,728 k-points): 3.1 min on 4 vCPUs (Intel Xeon).", "r²SCAN single point (7 atoms, 784 k-points): 40 s on 4 vCPUs (AMD EPYC).", "Together these used 26 vCPU-minutes."]}}